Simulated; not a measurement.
{"formula": "Cs3RbAu2H6", "space_group": "P-3m1", "property": "band gap", "method": {"name": "HSE06, without phonons or spin–orbit coupling, but for the values that name the coupling", "program": "dft", "known_error": "In our tests on 150 semiconductors to which it gave 1 to 4 eV, HSE06 missed the measured gap by 0.3 eV on average, and was up to about 1 eV too narrow in ionic ones."}, "notes": ["HSE06's band edges were sought on its k-mesh, at points where the ground state's bands lie at or near their edges, and where its own levels pointed to a narrower gap. So a place that symmetry doesn't fix is usually taken from those bands, and is only rough.", "The change that spin–orbit coupling makes to the gap is from HSE06 made self-consistent with it.", "Coordinates of k are in the reciprocal axes of the conventional cell."], "structure": {"cell": {"a": 6.746, "c": 7.392}, "sites": [["Cs", "1a", 0, 0, 0], ["Cs", "2d", "1/3", "2/3", 0.259], ["Rb", "1b", 0, 0, 0.5], ["Au", "2d", "1/3", "2/3", 0.7376], ["H", "6i", 0.1868, 0.8132, 0.7358]], "relaxed_in": "r²SCAN+rVV10", "starting_structure": "a calculated one from the Alexandria database"}, "values": {"band_gap_eV": 2.82, "gap_type": "indirect", "valence_top_at": "K", "conduction_bottom_at": "near k = (0, 0, 0.37)", "least_direct_gap_eV": 3.26, "least_direct_gap_at": "L", "band_gap_with_spin_orbit_eV": 2.81, "least_direct_gap_with_spin_orbit_eV": 3.23}, "ground_state": {"method": "r²SCAN+rVV10", "program": "dft", "energy_above_hull_meV_per_atom": 49, "band_gap_eV": 2.18, "band_gap_with_spin_orbit_eV": 2.16, "magnetic_order": "none"}, "run_times": {"this_property": ["HSE06 single point with band energies, 2 runs (12 atoms): 13 s (18 k-points, bands at 2 k-points) and 25 s (36 k-points, bands at 6 k-points) on 16 vCPUs (Intel Xeon).", "HSE06+SOC single point with band energies (12 atoms, 18 k-points, bands at 2 k-points): 1.8 min on 16 vCPUs (Intel Xeon).", "Together these used 39 vCPU-minutes."]}}